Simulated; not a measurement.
{"material": "Pt₂Si on 6H-SiC(0001)", "family": "contacts to silicon carbide", "design": {"semiconductor": "6H-SiC", "face": "(0001)", "contact": "Pt2Si"}, "name": "Pt₂Si on 6H-SiC(0001)", "semiconductor": "6H-SiC", "semiconductor_face": "(0001)", "contact": "Pt2Si", "contact_structure": "ThH₂ type", "contact_space_group": "I4/mmm", "spin": "none, so any magnetic order is left out", "terminating_element": null, "segregated_element": null, "method": "Periodic cells of alternating semiconductor and contact, each with two interfaces and its own orientation of the contact, which takes the strain. The learned potential PET-MAD chose each cell's endings and arrangement. Our DFT code then relaxed all but the semiconductor's middle in r²SCAN (PAW, 480 eV). A barrier joins r²SCAN's Fermi level to the bulk's HSE06 band edges through the electrostatic potential in that middle, with spin–orbit coupling in the valence edge. It is the named face's, and the interface energy is the mean of that face's and the opposite one's. The interface energy is against the bulk semiconductor and the strained contact, whose strain energy is the learned potential's, at the chemical potentials given, which are in the middle of any range that is left free, and against the pure element for any added atoms. That with no reservoir has each cell at the potentials that favour it least, of those that the two crystals allow. A relaxation has settled once its forces are under 0.12 eV/Å and the next step promises under 0.03 eV, or once they are under 0.35 eV/Å and two steps have gained under 0.03 eV.", "check_against_measurements": {"summary": "This method failed its comparison with measurements on such contacts. Against 8 published barriers of cleanly laid or reacted contacts on bare 6H-SiC, it was 0.39 eV off (root mean square), and 0.18 eV too high on average. Seven more, on oxygen-covered 3C-SiC, were 0.71 eV too low. Over all 15, the difference between two contacts was 0.51 eV off, which is worse than the 0.41 eV of predicting none, and had the right sign in only 12 of 23 pairs that differ by 0.2 eV or more. Most compounds, and interface energies, are unchecked. The calculated gaps are 0.11 to 0.14 eV under the measured ones in Hara's thesis (Kyoto University). So these values are this method's, and aren't known to be a real contact's.", "properties": {}}, "notes": ["on this polar face the barrier is rough, as the potential's slope in the semiconductor's middle is followed in a straight line to the face", "every interface is clean and at 0 K; the search lets the outer 3 to 4 Å of each crystal mix, which for a reactive metal can take up most or all of the contact, as that may be only 11 Å thick", "the search is short and can miss the lowest arrangement, and the barriers have no image lowering or band bending", "the k-mesh is shifted to leave out the zone's centre, so states at a band's very edge aren't sampled; a negative barrier means that the Fermi level lies in the band, and its size is rough", "VASP supplied the band edges' small steps from the k-mesh to the true extrema, and the spin–orbit shift", "the search could add or remove outer atoms, so the element that meets the contact needn't be the one that usually ends this face"], "caution": "Some of these results are doubtful; see the notes after them.", "electron_barrier_eV": 1.52, "hole_barrier_eV": 1.39, "hse06_band_gap_eV": 2.91, "interface_energy_J_per_m2": 1.47, "interface_energy_with_no_reservoir_J_per_m2": 1.7, "values_are": "means over the cells", "cells_without_a_result": 0, "barrier_standard_error_eV": 0.34, "barrier_standard_error_is": "from these cells' scatter", "chemical_potentials_against_the_elements_eV": {"Si": -0.36, "C": -0.36, "Pt": -0.98}, "cells": [{"contact_face": "(101)", "contact_strains_percent": [3.2, -1.4], "area_angstrom2": 57.4, "formula": "C63Pt36Si86", "electron_barrier_eV": 1.18, "hole_barrier_eV": 1.73, "interface_energy_J_per_m2": 1.4, "rough_electron_barrier_at_the_opposite_face_eV": 1.28, "k_mesh": [4, 4, 1], "largest_force_eV_per_angstrom": 0.039, "relaxation_settled": true, "thickest_mixed_layer_angstrom": 0.0, "contact_atoms": 52, "contact_atoms_over_3.6_angstrom_from_the_semiconductors": 36, "structure_from_the_learned_potential": {"lattice_angstrom": [[-1.538, 7.993, 0.0], [-6.153, -5.329, 0.0], [2.318, -0.427, 39.172]], "species": ["Pt", "Pt", "Pt", "Pt", "Si", "Si", "Si", "Si", "Pt", "Pt", "Pt", "Pt", "Pt", "Pt", "Pt", "Pt", "Si", "Si", "Si", "Si", "Si", "Si", "Si", "C", "C", "C", "C", "C", "C", "C", "Si", "Si", "Si", "Si", "Si", "Si", "Si", "C", "C", "C", "C", "C", "C", "C", "Si", "Si", "Si", "Si", "Si", "Si", "Si", "C", "C", "C", "C", "C", "C", "C", "Si", "Si", "Si", "Si", "Si", "Si", "Si", "C", "C", "C", "C", "C", "C", "C", "Si", "Si", "Si", "Si", "Si", "Si", "Si", "C", "C", "C", "C", "C", "C", "C", "Si", "Si", "Si", "Si", "Si", "Si", "Si", "C", "C", "C", "C", "C", "C", "C", "Si", "Si", "Si", "Si", "Si", "Si", "Si", "C", "C", "C", "C", "C", "C", "C", "Si", "Si", "Si", "Si", "Si", "Si", "Si", "C", "C", "C", "C", "C", "C", "C", "Si", "Si", "Si", "Si", "Si", "Si", "Si", "C", "C", "C", "C", "C", "C", "C", "Si", "Si", "Si", "Si", "Si", "Si", "Si", "Pt", "Pt", "Pt", "Pt", "Si", "Si", "Si", "Si", "Pt", "Pt", "Pt", "Pt", "Pt", "Pt", "Pt", "Pt", "Si", "Si", "Si", "Si", "Pt", "Pt", "Pt", "Pt", "Pt", "Pt", "Pt", "Pt", "Si", "Si", "Si", "Si", "Pt", "Pt", "Pt", "Pt"], "cartesian_positions_angstrom": [[-0.751, 2.193, -16.969], [-3.88, -0.462, -16.97], [-4.614, 3.575, -16.969], [-1.545, 6.209, -16.968], [-3.08, 1.77, -16.129], [-6.131, -0.901, -16.089], [-3.87, 5.746, -16.089], [-6.934, 3.13, -16.09], [-1.618, -0.048, -15.436], [-5.386, 1.408, -15.442], [-2.24, 3.945, -15.436], [-4.62, -2.672, -15.303], [-3.08, 1.776, -13.671], [-7.294, 2.783, -13.631], [-3.38, 5.613, -13.629], [-6.249, -0.406, -13.628], [-3.576, 3.63, -12.349], [-1.221, 1.282, -12.351], [-4.432, 0.413, -12.349], [-1.539, 6.216, -12.33], [-5.999, -2.112, -12.133], [-5.94, 3.851, -12.134], [-3.445, -1.747, -12.132], [-3.105, 3.574, -10.466], [-1.506, 0.901, -10.466], [-4.619, 0.852, -10.465], [-1.539, 6.216, -10.453], [-6.15, 3.566, -10.293], [-6.142, -1.786, -10.293], [-3.091, -1.781, -10.291], [-3.077, 1.776, -9.855], [-6.14, 1.763, -9.809], [-1.556, 4.434, -9.808], [-1.536, -0.872, -9.808], [-6.156, -3.562, -9.694], [-4.623, -0.883, -9.693], [-4.608, 4.443, -9.693], [-3.077, 1.775, -7.93], [-6.15, 1.761, -7.9], [-1.554, 4.445, -7.899], [-1.528, -0.879, -7.899], [-4.617, -0.882, -7.828], [-4.61, 4.437, -7.828], [-6.159, -3.558, -7.829], [-3.068, 0.009, -7.247], [-4.612, 2.65, -7.247], [-1.552, 2.668, -7.248], [-6.165, -0.002, -7.236], [-3.074, 5.338, -7.236], [-7.686, 2.655, -7.236], [-4.616, -2.665, -7.21], [-4.616, -2.665, -5.33], [-6.161, -0.001, -5.345], [-3.072, 0.004, -5.35], [-4.616, 2.656, -5.351], [0.003, -0.005, -5.345], [-1.546, 2.668, -5.352], [-3.076, 5.334, -5.345], [-6.158, -3.554, -4.721], [-1.542, 4.441, -4.718], [-4.615, -0.885, -4.721], [-6.154, 1.773, -4.718], [-1.537, -0.886, -4.718], [-3.077, 1.776, -4.718], [-4.614, 4.438, -4.721], [-6.153, -3.553, -2.831], [-1.538, 4.441, -2.831], [-4.615, -0.888, -2.831], [-6.153, 1.776, -2.831], [-1.538, -0.888, -2.831], [-3.077, 1.776, -2.831], [-4.615, 4.441, -2.831], [-1.538, 0.888, -2.204], [-3.077, 3.553, -2.204], [-6.153, -1.776, -2.204], [-1.538, 6.217, -2.204], [-3.077, -1.776, -2.204], [-4.615, 0.888, -2.204], [-6.153, 3.553, -2.204], [-1.538, 0.888, -0.317], [-3.077, 3.553, -0.317], [-6.153, -1.776, -0.317], [-1.538, 6.217, -0.317], [-3.077, -1.776, -0.317], [-4.615, 0.888, -0.317], [-6.153, 3.553, -0.317], [-4.615, -2.664, 0.314], [-6.153, 0.0, 0.314], [-3.077, 0.0, 0.314], [-4.615, 2.664, 0.314], [0.0, 0.0, 0.314], [-1.538, 2.664, 0.314], [-3.077, 5.329, 0.314], [-4.615, -2.664, 2.206], [-6.153, 0.0, 2.206], [-3.077, 0.0, 2.206], [-4.615, 2.664, 2.206], [0.0, 0.0, 2.206], [-1.538, 2.664, 2.206], [-3.077, 5.329, 2.206], [-1.538, 0.888, 2.831], [-3.077, 3.553, 2.831], [-6.153, -1.776, 2.831], [-1.538, 6.217, 2.831], [-3.077, -1.776, 2.831], [-4.615, 0.888, 2.831], [-6.153, 3.553, 2.831], [-1.538, 0.884, 4.725], [-3.08, 3.549, 4.716], [-6.153, -1.776, 4.724], [-1.541, 6.22, 4.724], [-3.073, -1.775, 4.724], [-4.616, 0.892, 4.716], [-6.148, 3.552, 4.716], [-6.148, -3.56, 5.34], [-1.548, 4.44, 5.34], [-4.611, -0.88, 5.34], [-6.154, 1.779, 5.346], [-1.538, -0.888, 5.368], [-3.078, 1.774, 5.346], [-4.612, 4.441, 5.347], [-4.612, -0.862, 7.226], [-6.134, -3.567, 7.226], [-1.563, 4.433, 7.226], [-6.153, 1.774, 7.24], [-4.618, 4.443, 7.24], [-3.074, 1.78, 7.24], [-1.539, -0.886, 7.28], [-4.613, -2.634, 7.826], [-6.181, -0.012, 7.826], [-1.514, 2.649, 7.827], [-4.616, 2.666, 7.87], [-7.677, 2.656, 7.902], [-3.093, 5.323, 7.901], [-3.076, 0.019, 7.902], [-4.612, -2.565, 9.695], [-6.242, -0.044, 9.695], [-1.456, 2.614, 9.696], [-4.616, 2.666, 9.774], [-7.645, 2.636, 9.839], [-3.128, 5.304, 9.839], [-3.076, 0.058, 9.839], [-6.028, -3.559, 10.4], [-1.609, 4.339, 10.402], [-4.672, -0.773, 10.402], [-6.098, 1.674, 10.42], [-4.733, 4.446, 10.421], [-3.016, 1.88, 10.423], [-1.54, -0.886, 10.482], [-5.427, 0.494, 12.49], [-4.553, -3.535, 12.492], [-2.328, 3.055, 12.493], [-1.539, -0.884, 12.804], [-0.733, 1.336, 13.173], [-3.863, -1.296, 13.177], [-1.556, 5.305, 13.178], [-4.615, 2.669, 13.246], [-6.152, -1.773, 14.077], [-6.871, 2.215, 14.145], [-3.88, 4.85, 14.146], [-3.093, 0.941, 14.146], [-0.75, 1.335, 15.7], [-1.549, 5.318, 15.701], [-3.854, -1.311, 15.702], [-4.614, 2.668, 15.769], [-3.845, 4.893, 16.531], [-6.923, 2.225, 16.531], [-3.074, 0.894, 16.532], [-6.152, -1.77, 16.506], [-1.54, -0.882, 17.33], [-4.614, -3.537, 17.339], [-2.292, 3.108, 17.339], [-5.396, 0.442, 17.341], [-3.84, 4.893, 18.974], [-6.923, 2.226, 18.975], [-3.078, 0.898, 18.976], [-6.146, -1.769, 18.971], [-2.3, 3.123, 19.786], [-5.383, 0.452, 19.794], [-1.541, -0.88, 19.784], [-4.608, -3.546, 19.786], [-1.536, 5.34, 20.597], [-4.608, 2.672, 20.597], [-0.765, 1.34, 20.588], [-3.846, -1.326, 20.597]]}, "structure_relaxed_in_r2scan": {"lattice_angstrom": [[-1.538, 7.993, 0.0], [-6.153, -5.329, 0.0], [2.306, -0.447, 39.127]], "species": ["Pt", "Pt", "Pt", "Pt", "Si", "Si", "Si", "Si", "Pt", "Pt", "Pt", "Pt", "Pt", "Pt", "Pt", "Pt", "Si", "Si", "Si", "Si", "Si", "Si", "Si", "C", "C", "C", "C", "C", "C", "C", "Si", "Si", "Si", "Si", "Si", "Si", "Si", "C", "C", "C", "C", "C", "C", "C", "Si", "Si", "Si", "Si", "Si", "Si", "Si", "C", "C", "C", "C", "C", "C", "C", "Si", "Si", "Si", "Si", "Si", "Si", "Si", "C", "C", "C", "C", "C", "C", "C", "Si", "Si", "Si", "Si", "Si", "Si", "Si", "C", "C", "C", "C", "C", "C", "C", "Si", "Si", "Si", "Si", "Si", "Si", "Si", "C", "C", "C", "C", "C", "C", "C", "Si", "Si", "Si", "Si", "Si", "Si", "Si", "C", "C", "C", "C", "C", "C", "C", "Si", "Si", "Si", "Si", "Si", "Si", "Si", "C", "C", "C", "C", "C", "C", "C", "Si", "Si", "Si", "Si", "Si", "Si", "Si", "C", "C", "C", "C", "C", "C", "C", "Si", "Si", "Si", "Si", "Si", "Si", "Si", "Pt", "Pt", "Pt", "Pt", "Si", "Si", "Si", "Si", "Pt", "Pt", "Pt", "Pt", "Pt", "Pt", "Pt", "Pt", "Si", "Si", "Si", "Si", "Pt", "Pt", "Pt", "Pt", "Pt", "Pt", "Pt", "Pt", "Si", "Si", "Si", "Si", "Pt", "Pt", "Pt", "Pt"], "cartesian_positions_angstrom": [[-0.736, 2.212, -16.956], [-3.874, -0.447, -16.963], [-4.599, 3.596, -16.961], [-1.532, 6.223, -16.936], [-3.075, 1.785, -16.144], [-6.123, -0.899, -16.058], [-3.867, 5.768, -16.061], [-6.913, 3.149, -16.07], [-1.61, -0.018, -15.443], [-5.369, 1.413, -15.444], [-2.245, 3.946, -15.431], [-4.607, -2.664, -15.299], [-3.072, 1.787, -13.671], [-7.295, 2.752, -13.627], [-3.389, 5.613, -13.623], [-6.241, -0.389, -13.621], [-3.586, 3.642, -12.346], [-1.212, 1.267, -12.348], [-4.43, 0.422, -12.342], [-1.549, 6.198, -12.325], [-6.006, -2.109, -12.134], [-5.949, 3.842, -12.138], [-3.447, -1.736, -12.127], [-3.111, 3.571, -10.463], [-1.508, 0.899, -10.461], [-4.618, 0.85, -10.458], [-1.542, 6.213, -10.45], [-6.155, 3.569, -10.295], [-6.142, -1.792, -10.291], [-3.099, -1.786, -10.288], [-3.078, 1.774, -9.853], [-6.144, 1.765, -9.81], [-1.555, 4.431, -9.809], [-1.54, -0.876, -9.807], [-6.158, -3.563, -9.691], [-4.625, -0.886, -9.69], [-4.611, 4.44, -9.692], [-3.077, 1.774, -7.927], [-6.153, 1.761, -7.899], [-1.552, 4.442, -7.898], [-1.53, -0.883, -7.897], [-4.617, -0.883, -7.826], [-4.61, 4.434, -7.828], [-6.161, -3.559, -7.827], [-3.067, 0.007, -7.25], [-4.614, 2.648, -7.251], [-1.552, 2.667, -7.25], [-6.165, -0.002, -7.24], [-3.073, 5.335, -7.24], [-7.688, 2.653, -7.24], [-4.616, -2.667, -7.216], [-4.615, -2.666, -5.331], [-6.16, -0.002, -5.345], [-3.07, 0.004, -5.35], [-4.615, 2.654, -5.351], [0.003, -0.006, -5.344], [-1.547, 2.667, -5.35], [-3.075, 5.332, -5.344], [-6.158, -3.554, -4.722], [-1.541, 4.441, -4.719], [-4.614, -0.886, -4.722], [-6.154, 1.772, -4.719], [-1.537, -0.888, -4.719], [-3.077, 1.775, -4.72], [-4.614, 4.436, -4.722], [-6.153, -3.553, -2.831], [-1.538, 4.441, -2.831], [-4.615, -0.888, -2.831], [-6.153, 1.776, -2.831], [-1.538, -0.888, -2.831], [-3.077, 1.776, -2.831], [-4.615, 4.441, -2.831], [-1.538, 0.888, -2.204], [-3.077, 3.553, -2.204], [-6.153, -1.776, -2.204], [-1.538, 6.217, -2.204], [-3.077, -1.776, -2.204], [-4.615, 0.888, -2.204], [-6.153, 3.553, -2.204], [-1.538, 0.888, -0.317], [-3.077, 3.553, -0.317], [-6.153, -1.776, -0.317], [-1.538, 6.217, -0.317], [-3.077, -1.776, -0.317], [-4.615, 0.888, -0.317], [-6.153, 3.553, -0.317], [-4.615, -2.664, 0.314], [-6.153, 0.0, 0.314], [-3.077, 0.0, 0.314], [-4.615, 2.664, 0.314], [0.0, 0.0, 0.314], [-1.538, 2.664, 0.314], [-3.077, 5.329, 0.314], [-4.615, -2.664, 2.206], [-6.153, 0.0, 2.206], [-3.077, 0.0, 2.206], [-4.615, 2.664, 2.206], [0.0, 0.0, 2.206], [-1.538, 2.664, 2.206], [-3.077, 5.329, 2.206], [-1.538, 0.888, 2.831], [-3.077, 3.553, 2.831], [-6.153, -1.776, 2.831], [-1.538, 6.217, 2.831], [-3.077, -1.776, 2.831], [-4.615, 0.888, 2.831], [-6.153, 3.553, 2.831], [-1.538, 0.886, 4.724], [-3.081, 3.551, 4.714], [-6.153, -1.775, 4.724], [-1.541, 6.22, 4.724], [-3.074, -1.773, 4.724], [-4.615, 0.894, 4.714], [-6.149, 3.552, 4.714], [-6.146, -3.56, 5.34], [-1.55, 4.44, 5.34], [-4.611, -0.877, 5.341], [-6.153, 1.778, 5.347], [-1.538, -0.887, 5.368], [-3.078, 1.776, 5.346], [-4.614, 4.442, 5.347], [-4.608, -0.86, 7.222], [-6.134, -3.569, 7.221], [-1.564, 4.436, 7.221], [-6.15, 1.774, 7.239], [-4.62, 4.443, 7.239], [-3.074, 1.784, 7.237], [-1.538, -0.885, 7.28], [-4.616, -2.631, 7.829], [-6.18, -0.016, 7.828], [-1.51, 2.652, 7.826], [-4.615, 2.667, 7.875], [-7.673, 2.654, 7.906], [-3.097, 5.323, 7.905], [-3.073, 0.025, 7.905], [-4.617, -2.568, 9.699], [-6.233, -0.048, 9.698], [-1.456, 2.622, 9.695], [-4.615, 2.668, 9.77], [-7.64, 2.631, 9.842], [-3.134, 5.308, 9.841], [-3.068, 0.066, 9.839], [-6.042, -3.561, 10.399], [-1.606, 4.352, 10.395], [-4.656, -0.783, 10.399], [-6.088, 1.67, 10.419], [-4.74, 4.442, 10.421], [-3.016, 1.889, 10.417], [-1.538, -0.884, 10.475], [-5.437, 0.51, 12.516], [-4.541, -3.543, 12.528], [-2.328, 3.046, 12.516], [-1.546, -0.888, 12.798], [-0.731, 1.327, 13.176], [-3.87, -1.294, 13.15], [-1.557, 5.308, 13.183], [-4.615, 2.664, 13.255], [-6.157, -1.776, 14.091], [-6.884, 2.219, 14.156], [-3.865, 4.839, 14.151], [-3.099, 0.931, 14.149], [-0.757, 1.339, 15.708], [-1.539, 5.322, 15.707], [-3.854, -1.327, 15.692], [-4.614, 2.666, 15.78], [-3.847, 4.885, 16.527], [-6.922, 2.215, 16.529], [-3.081, 0.884, 16.524], [-6.149, -1.777, 16.508], [-1.543, -0.886, 17.318], [-4.616, -3.536, 17.336], [-2.289, 3.11, 17.336], [-5.392, 0.434, 17.339], [-3.838, 4.89, 18.964], [-6.922, 2.223, 18.954], [-3.074, 0.888, 18.953], [-6.149, -1.776, 18.966], [-2.304, 3.118, 19.77], [-5.38, 0.453, 19.788], [-1.536, -0.884, 19.764], [-4.603, -3.547, 19.772], [-1.528, 5.341, 20.568], [-4.608, 2.664, 20.564], [-0.765, 1.334, 20.548], [-3.849, -1.324, 20.566]]}}, {"contact_face": "(110)", "contact_strains_percent": [3.2, -4.4], "area_angstrom2": 32.8, "formula": "C32Pt19Si44", "electron_barrier_eV": 1.87, "hole_barrier_eV": 1.04, "interface_energy_J_per_m2": 1.54, "rough_electron_barrier_at_the_opposite_face_eV": 0.78, "k_mesh": [6, 4, 1], "largest_force_eV_per_angstrom": 0.084, "relaxation_settled": true, "thickest_mixed_layer_angstrom": 0.0, "contact_atoms": 27, "contact_atoms_over_3.6_angstrom_from_the_semiconductors": 18, "structure_from_the_learned_potential": {"lattice_angstrom": [[0.0, 5.329, 0.0], [-6.153, 0.0, 0.0], [-1.581, -1.975, 35.071]], "species": ["Pt", "Pt", "Pt", "Pt", "Si", "Si", "Pt", "Pt", "Pt", "Si", "Si", "Si", "Si", "C", "C", "C", "C", "Si", "Si", "Si", "Si", "C", "C", "C", "C", "Si", "Si", "Si", "Si", "C", "C", "C", "C", "Si", "Si", "Si", "Si", "C", "C", "C", "C", "Si", "Si", "Si", "Si", "C", "C", "C", "C", "Si", "Si", "Si", "Si", "C", "C", "C", "C", "Si", "Si", "Si", "Si", "C", "C", "C", "C", "Si", "Si", "Si", "Si", "C", "C", "C", "C", "Si", "Si", "Si", "Si", "Pt", "Pt", "Pt", "Pt", "Si", "Si", "Pt", "Pt", "Pt", "Pt", "Si", "Si", "Pt", "Pt", "Pt", "Pt", "Si", "Si"], "cartesian_positions_angstrom": [[-5.381, 3.481, -14.021], [-2.274, 3.482, -14.004], [-2.286, 0.81, -14.02], [-5.312, 0.823, -13.994], [-0.76, 2.111, -12.727], [-3.811, 4.748, -12.718], [-5.869, 3.715, -11.222], [-1.875, 0.554, -11.196], [-4.681, 1.016, -11.038], [-0.344, 1.844, -9.8], [-4.227, 4.4, -9.713], [-3.043, 2.054, -9.713], [-1.643, 4.097, -9.698], [-0.047, 1.78, -7.904], [-4.578, 4.448, -7.872], [-1.525, 4.419, -7.848], [-3.086, 1.779, -7.85], [-6.142, -0.001, -7.273], [-4.637, 2.658, -7.255], [-3.053, 0.005, -7.219], [-1.553, 2.658, -7.19], [-3.071, 5.33, -5.338], [-4.628, 2.662, -5.36], [0.005, 0.002, -5.369], [-1.542, 2.661, -5.322], [-4.616, 4.44, -4.72], [-0.002, 1.772, -4.712], [-1.532, 4.443, -4.711], [-3.084, 1.777, -4.709], [-4.615, 4.441, -2.831], [0.0, 1.776, -2.831], [-1.538, 4.441, -2.831], [-3.077, 1.776, -2.831], [0.0, 3.553, -2.204], [-1.538, 0.888, -2.204], [-3.077, 3.553, -2.204], [-4.615, 0.888, -2.204], [0.0, 3.553, -0.317], [-1.538, 0.888, -0.317], [-3.077, 3.553, -0.317], [-4.615, 0.888, -0.317], [-3.077, 5.329, 0.314], [-4.615, 2.664, 0.314], [0.0, 0.0, 0.314], [-1.538, 2.664, 0.314], [-3.077, 5.329, 2.206], [-4.615, 2.664, 2.206], [0.0, 0.0, 2.206], [-1.538, 2.664, 2.206], [0.0, 3.553, 2.831], [-1.538, 0.888, 2.831], [-3.077, 3.553, 2.831], [-4.615, 0.888, 2.831], [0.001, 3.552, 4.717], [-1.539, 0.886, 4.717], [-3.076, 3.556, 4.718], [-4.616, 0.892, 4.718], [-4.617, 4.444, 5.346], [-0.005, 1.775, 5.352], [-1.534, 4.439, 5.352], [-3.075, 1.779, 5.346], [-3.075, 1.78, 7.226], [-4.618, 4.446, 7.226], [-1.527, 4.439, 7.24], [-0.011, 1.776, 7.24], [-3.071, 5.327, 7.847], [-4.62, 2.664, 7.848], [-6.148, 5.334, 7.891], [-1.545, 2.668, 7.891], [-3.067, 5.323, 9.714], [-4.627, 2.659, 9.715], [-6.13, 0.013, 9.808], [-1.563, 2.678, 9.807], [-4.577, 4.415, 10.392], [-3.114, 1.75, 10.39], [-1.541, 4.477, 10.441], [-6.152, 1.813, 10.443], [-3.476, 1.327, 12.679], [-4.216, 3.992, 12.686], [-1.397, 4.815, 12.774], [-0.144, 2.149, 12.777], [-2.258, 2.894, 13.957], [-5.437, 0.23, 13.959], [-3.856, 1.511, 15.438], [-3.843, 4.175, 15.457], [-0.793, 1.542, 15.475], [-0.753, 4.207, 15.47], [-5.378, 2.849, 16.842], [-2.319, 0.182, 16.84], [-3.84, 1.53, 18.243], [-0.765, 4.175, 18.267], [-3.854, 4.194, 18.269], [-0.778, 1.51, 18.269], [-5.382, 0.206, 19.652], [-2.311, 2.863, 19.646]]}, "structure_relaxed_in_r2scan": {"lattice_angstrom": [[0.0, 5.329, 0.0], [-6.153, 0.0, 0.0], [-1.596, -1.981, 35.124]], "species": ["Pt", "Pt", "Pt", "Pt", "Si", "Si", "Pt", "Pt", "Pt", "Si", "Si", "Si", "Si", "C", "C", "C", "C", "Si", "Si", "Si", "Si", "C", "C", "C", "C", "Si", "Si", "Si", "Si", "C", "C", "C", "C", "Si", "Si", "Si", "Si", "C", "C", "C", "C", "Si", "Si", "Si", "Si", "C", "C", "C", "C", "Si", "Si", "Si", "Si", "C", "C", "C", "C", "Si", "Si", "Si", "Si", "C", "C", "C", "C", "Si", "Si", "Si", "Si", "C", "C", "C", "C", "Si", "Si", "Si", "Si", "Pt", "Pt", "Pt", "Pt", "Si", "Si", "Pt", "Pt", "Pt", "Pt", "Si", "Si", "Pt", "Pt", "Pt", "Pt", "Si", "Si"], "cartesian_positions_angstrom": [[-5.368, 3.486, -14.01], [-2.244, 3.486, -13.978], [-2.256, 0.816, -14.018], [-5.32, 0.828, -13.983], [-0.747, 2.086, -12.642], [-3.805, 4.77, -12.693], [-5.868, 3.741, -11.232], [-1.938, 0.515, -11.172], [-4.73, 1.064, -11.05], [-0.408, 1.876, -9.798], [-4.204, 4.43, -9.75], [-3.022, 2.04, -9.701], [-1.636, 4.064, -9.698], [-0.05, 1.783, -7.911], [-4.564, 4.448, -7.893], [-1.522, 4.409, -7.847], [-3.083, 1.772, -7.839], [-6.137, -0.0, -7.293], [-4.634, 2.658, -7.263], [-3.05, 0.003, -7.221], [-1.55, 2.656, -7.18], [-3.069, 5.33, -5.338], [-4.627, 2.667, -5.362], [0.008, 0.004, -5.377], [-1.542, 2.663, -5.314], [-4.616, 4.442, -4.723], [0.0, 1.772, -4.714], [-1.529, 4.445, -4.714], [-3.085, 1.776, -4.711], [-4.615, 4.441, -2.831], [0.0, 1.776, -2.831], [-1.538, 4.441, -2.831], [-3.077, 1.776, -2.831], [0.0, 3.553, -2.204], [-1.538, 0.888, -2.204], [-3.077, 3.553, -2.204], [-4.615, 0.888, -2.204], [0.0, 3.553, -0.317], [-1.538, 0.888, -0.317], [-3.077, 3.553, -0.317], [-4.615, 0.888, -0.317], [-3.077, 5.329, 0.314], [-4.615, 2.664, 0.314], [0.0, 0.0, 0.314], [-1.538, 2.664, 0.314], [-3.077, 5.329, 2.206], [-4.615, 2.664, 2.206], [0.0, 0.0, 2.206], [-1.538, 2.664, 2.206], [0.0, 3.553, 2.831], [-1.538, 0.888, 2.831], [-3.077, 3.553, 2.831], [-4.615, 0.888, 2.831], [0.0, 3.552, 4.712], [-1.539, 0.887, 4.712], [-3.075, 3.557, 4.714], [-4.617, 0.892, 4.714], [-4.618, 4.446, 5.343], [-0.006, 1.777, 5.35], [-1.532, 4.442, 5.35], [-3.075, 1.781, 5.342], [-3.076, 1.782, 7.22], [-4.617, 4.446, 7.221], [-1.528, 4.442, 7.237], [-0.012, 1.777, 7.236], [-3.072, 5.331, 7.842], [-4.621, 2.666, 7.844], [-6.145, 5.336, 7.886], [-1.547, 2.671, 7.885], [-3.067, 5.326, 9.709], [-4.627, 2.662, 9.711], [-6.129, 0.013, 9.806], [-1.564, 2.677, 9.803], [-4.575, 4.416, 10.386], [-3.118, 1.751, 10.386], [-1.544, 4.473, 10.42], [-6.152, 1.81, 10.425], [-3.468, 1.328, 12.679], [-4.224, 3.994, 12.682], [-1.417, 4.826, 12.751], [-0.12, 2.16, 12.763], [-2.249, 2.902, 13.912], [-5.441, 0.237, 13.92], [-3.864, 1.472, 15.46], [-3.825, 4.134, 15.475], [-0.8, 1.56, 15.482], [-0.746, 4.224, 15.47], [-5.38, 2.841, 16.856], [-2.316, 0.168, 16.862], [-3.841, 1.524, 18.289], [-0.759, 4.164, 18.309], [-3.858, 4.189, 18.308], [-0.767, 1.497, 18.307], [-5.376, 0.206, 19.716], [-2.306, 2.843, 19.688]]}}], "notes_on_the_results": {"notes": ["the search could add or remove atoms at the chemical potentials given, as if from a reservoir, and the interface energy includes what that gained; had the two crystals been their only source, with pure elements left over, the same cells would give 1.70 J/m², or less if those elements reacted in turn", "the learned potential has this contact's own cell up to 4% from r²SCAN's, so its choice of cells, and the strain energy that the interface energy rests on, are less sure"]}, "run_times": ["structure search with the learned potential PET-MAD, 3 runs (95 to 202 atoms): 605 to 1,048 s each on 16 vCPUs (AMD EPYC).", "r²SCAN relaxation in our DFT code, 2 runs (95 to 185 atoms): 118 to 119 s each on 16 vCPUs (AMD EPYC).", "r²SCAN single point in our DFT code (185 atoms): 1,024 s on 16 vCPUs (AMD EPYC).", "r²SCAN single point in our DFT code (95 atoms): 60 s on 16 vCPUs (AMD EPYC)."]}